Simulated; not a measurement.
{"material": "amorphous SiO₂/largely crystalline HfO₂ with an oxide layer of 75% In and 25% Lu", "family": "dipole layers between amorphous silica and largely crystalline hafnia", "design": {"dopant": "In", "codopant": "Lu", "share": 25}, "added_cations_1e14_per_cm2": {"In": 5.44, "Lu": 1.81}, "method": "Learned potentials made this structure. NEP89 quenched the two films, and PET-MAD relaxed them, and then, with every mass set to 25 u, melted the middle of the stack at 5000 K, held it at 3200 K for 4.5 ps, cooled it to 1400 K in 9 ps and then to 100 K, and relaxed it. r²SCAN at 500 eV (PAW, Γ point, dipole correction) then relaxed it for up to 12 steps, towards 0.12 eV/Å. Atoms tagged 0 stayed where the potentials put them, and those tagged 2 moved as one body. The undoped stacks' and crystalline oxides' values were calculated beforehand in the DFT code, with the same PAW files. A threshold shift is the vacuum step of a blank, which is the same stack with a layer of HfO₂, less this stack's.", "check_against_measurements": "This method missed its check: for six elements, differences between mean shifts were 0.32 V off, where 0.25 was allowed and predicting no change gives 0.44. That supports a large change's direction, and not its size. The other quantities are unchecked. No measured shift was compared for In. No measured shift was compared for Lu.", "limits": "There is no silicon channel, gate metal or fixed charge, and the layer was put at the interface by hand. The potentials have no explicit long-range electrostatics. PET-MAD's energies favour large dipoles more than r²SCAN's do, so it probably exaggerates differences between layers. The slab's free faces can set its gap. The melt's height is fixed by an assumed volume for each oxide, which the added thickness mostly repeats.", "note": "This is one small glass. Its step scatters from glass to glass by 0.6 to 1.2 V, depending on the layer, so only the mean of many is a prediction. A state's shares are as the DFT code divides it among the atoms, and another division would give other shares.", "zero_of_the_shifts": "The blank only adds HfO₂ to HfO₂, which should shift nothing, yet its vacuum step lies 0.26 ± 0.05 V from that of the stack with no layer, for an unknown cause. So the zero of these shifts is unsure by about that much, and those from the blank were mostly more negative than the measured ones. This layer's mean shift is negative from the blank and positive from the stack with no layer, so the calculation doesn't show which way it moves a threshold.", "threshold_shift_of_all_cells_V": {"mean": -0.205, "standard_error": 0.072, "cells": 127, "mean_from_the_stack_with_no_layer": 0.057}, "r2SCAN": {"vacuum_step_hafnia_less_silica_eV": -2.051, "slab_gap_eV": 3.448, "highest_filled_state_shares": {"O": 0.96, "Si": 0.03, "Hf": 0.0, "In": 0.01, "Lu": 0.0}, "lowest_empty_state_shares": {"O": 0.57, "Si": 0.03, "Hf": 0.07, "In": 0.33, "Lu": 0.01}, "threshold_shift_V": 0.229, "largest_force_left_eV_per_angstrom": 0.109, "dopants": {"In": {"effective_coordination_number": 4.37, "oxygen_bond_angstrom": 2.087, "share_of_its_oxygens_on_Si": 0.4, "share_of_its_oxygens_on_Hf": 0.68}, "Lu": {"effective_coordination_number": 5.86, "oxygen_bond_angstrom": 2.229, "share_of_its_oxygens_on_Si": 0.33, "share_of_its_oxygens_on_Hf": 0.75}}, "Si_O_Si_bridges": 42, "oxygens_on_one_Si": 12, "O_O_bonds": 0}, "structure_from_the_learned_potentials": {"cell_angstrom": [10.5, 10.5, 29.0], "elements": "O O Si O O O O O O Si Si Si Si O O Si O Si O O O Si Si O O Si O O Si O O O O Si O Si Si O O Si O O O O O O O O Si O O O Si O O O O Si Si Si Si O Si Si O O O O O Si O O Hf O O Hf O Hf Hf O O O Hf Hf O O Hf O Hf O Hf O O O Hf O Hf O O O O O Hf O O O O O O O O O O O O O O O O Hf O O Hf Hf O O O Hf O O Hf Hf O O O Hf O O Hf Hf O Hf Hf Hf O O O O O In O In O O Lu O In In In Lu O In O O", "tags": "11001001010010001110111011101010100111100110100101100101011000010011101021212121212121112222221211111221222211121111211111121122221122221221212211111111111111111111", "positions_angstrom": [[9.506, 2.509, 12.965], [4.329, 8.578, 9.879], [0.344, 5.976, 6.19], [9.718, 9.804, 5.378], [4.727, 2.346, 10.513], [4.152, 6.838, 7.877], [7.251, 0.693, 5.263], [8.562, 4.166, 11.112], [0.529, 8.757, 7.497], [7.181, 0.238, 11.266], [0.458, 9.596, 8.869], [3.5, 6.407, 6.45], [8.537, 6.6, 12.846], [6.832, 5.11, 6.74], [0.654, 3.058, 7.921], [5.507, 4.121, 6.608], [6.813, 10.289, 9.763], [9.67, 9.025, 11.535], [7.955, 5.729, 9.094], [6.113, 8.684, 7.882], [2.226, 1.954, 9.877], [4.906, 3.766, 9.684], [7.49, 5.217, 10.543], [4.323, 5.068, 5.993], [4.67, 6.008, 14.071], [1.805, 9.732, 13.044], [8.964, 5.343, 13.796], [5.189, 3.599, 8.116], [0.796, 2.068, 9.192], [5.562, 2.706, 5.736], [7.434, 6.36, 11.685], [8.28, 10.356, 7.466], [6.008, 0.341, 12.394], [6.818, 10.139, 8.149], [4.544, 0.043, 5.346], [3.165, 2.814, 10.862], [4.739, 1.36, 16.387], [8.231, 9.668, 11.914], [9.762, 9.194, 9.911], [5.759, 1.071, 5.9], [3.595, 9.379, 7.497], [6.972, 4.526, 15.385], [6.012, 4.66, 10.406], [9.48, 6.137, 7.119], [2.691, 2.911, 12.352], [8.721, 3.647, 7.47], [3.735, 7.748, 5.488], [1.768, 9.058, 9.662], [0.486, 8.895, 5.863], [10.258, 2.37, 10.379], [9.694, 7.497, 12.144], [1.92, 6.02, 6.667], [4.563, 8.34, 8.301], [7.787, 7.423, 14.059], [1.916, 9.595, 5.418], [3.403, 4.281, 10.096], [0.292, 7.362, 5.293], [2.916, 8.608, 10.698], [5.634, 10.492, 13.932], [8.717, 0.44, 5.994], [3.476, 9.358, 5.868], [0.119, 4.393, 5.711], [10.071, 3.192, 6.705], [9.074, 2.667, 11.418], [9.642, 1.796, 5.993], [0.574, 0.648, 8.493], [2.655, 7.192, 11.395], [2.01, 0.466, 14.066], [5.178, 1.306, 14.782], [8.234, 5.179, 7.607], [0.35, 9.815, 12.298], [5.866, 0.78, 7.496], [6.674, 5.974, 22.211], [5.367, 2.806, 16.927], [4.925, 7.088, 21.92], [8.232, 6.182, 15.712], [6.673, 4.601, 23.683], [4.785, 4.257, 19.675], [1.427, 3.311, 23.311], [9.015, 8.003, 16.548], [3.176, 4.602, 23.682], [8.214, 5.931, 17.995], [8.426, 8.561, 23.307], [1.509, 1.146, 19.523], [1.428, 9.816, 21.724], [10.163, 0.644, 20.164], [7.064, 1.866, 18.054], [8.57, 0.336, 17.87], [3.174, 5.974, 22.208], [3.175, 9.851, 23.683], [10.175, 0.728, 22.207], [10.175, 4.604, 23.684], [3.176, 2.161, 23.737], [6.676, 7.411, 23.736], [3.062, 6.853, 18.036], [1.427, 4.565, 21.727], [1.479, 4.906, 15.849], [10.128, 5.425, 19.954], [4.787, 5.334, 17.946], [10.348, 0.255, 15.655], [4.542, 9.29, 14.034], [8.424, 4.566, 21.728], [8.426, 3.31, 23.31], [3.277, 3.707, 15.468], [10.175, 2.162, 23.735], [3.174, 7.41, 23.733], [4.925, 1.839, 21.92], [10.175, 7.414, 23.735], [8.762, 3.051, 18.292], [1.505, 8.052, 17.459], [6.508, 3.291, 19.414], [8.424, 9.815, 21.723], [8.231, 1.917, 16.026], [4.441, 8.167, 18.444], [3.174, 6.182, 16.176], [1.867, 8.473, 14.104], [8.425, 7.09, 21.919], [3.142, 5.809, 19.979], [6.555, 5.728, 20.087], [8.576, 9.777, 19.632], [0.604, 3.0, 15.701], [6.848, 0.728, 19.914], [10.133, 1.807, 17.074], [6.675, 0.725, 22.21], [3.234, 0.874, 16.527], [0.767, 2.84, 18.676], [10.174, 9.854, 23.676], [1.426, 8.561, 23.307], [4.925, 9.812, 21.726], [1.427, 1.842, 21.92], [10.228, 7.044, 17.934], [1.495, 4.423, 19.653], [4.926, 4.563, 21.725], [6.676, 2.161, 23.736], [6.676, 9.852, 23.682], [4.926, 8.558, 23.309], [3.265, 0.45, 20.074], [8.425, 1.842, 21.919], [3.175, 0.725, 22.211], [4.902, 4.853, 15.873], [1.425, 7.091, 21.918], [8.257, 4.583, 19.516], [10.174, 5.976, 22.211], [4.926, 3.31, 23.309], [1.469, 5.265, 13.99], [1.398, 5.53, 18.005], [7.83, 1.698, 11.11], [5.662, 0.419, 17.416], [9.773, 8.258, 19.368], [2.129, 2.473, 14.197], [6.877, 9.786, 14.736], [5.747, 7.744, 14.459], [10.104, 5.645, 16.24], [3.127, 3.158, 19.698], [1.761, 9.866, 16.043], [6.924, 8.701, 19.338], [2.762, 6.663, 13.32], [6.328, 7.036, 18.378], [8.518, 9.942, 15.863], [5.085, 9.965, 19.418], [0.986, 0.406, 17.839], [8.44, 3.287, 14.48], [6.243, 6.826, 16.278], [2.925, 9.75, 11.873]]}, "structure_after_r2SCAN": {"cell_angstrom": [10.5, 10.5, 29.0], "elements": "O O Si O O O O O O Si Si Si Si O O Si O Si O O O Si Si O O Si O O Si O O O O Si O Si Si O O Si O O O O O O O O Si O O O Si O O O O Si Si Si Si O Si Si O O O O O Si O O Hf O O Hf O Hf Hf O O O Hf Hf O O Hf O Hf O Hf O O O Hf O Hf O O O O O Hf O O O O O O O O O O O O O O O O Hf O O Hf Hf O O O Hf O O Hf Hf O O O Hf O O Hf Hf O Hf Hf Hf O O O O O In O In O O Lu O In In In Lu O In O O", "tags": "11001001010010001110111011101010100111100110100101100101011000010011101021212121212121112222221211111221222211121111211111121122221122221221212211111111111111111111", "positions_angstrom": [[9.264, 2.584, 12.886], [4.342, 8.603, 9.872], [0.344, 5.976, 6.19], [9.718, 9.804, 5.378], [4.59, 2.472, 10.533], [4.152, 6.838, 7.877], [7.251, 0.693, 5.263], [8.497, 4.323, 11.104], [0.529, 8.757, 7.497], [7.089, 0.407, 11.213], [0.458, 9.596, 8.869], [3.5, 6.407, 6.45], [8.492, 6.855, 12.737], [6.832, 5.11, 6.74], [0.654, 3.058, 7.921], [5.507, 4.121, 6.608], [6.787, 10.315, 9.755], [9.646, 9.26, 11.477], [7.905, 5.792, 9.052], [6.113, 8.684, 7.882], [2.004, 2.111, 10.095], [4.844, 3.848, 9.659], [7.412, 5.346, 10.505], [4.323, 5.068, 5.993], [4.743, 6.414, 13.967], [1.802, 9.984, 12.927], [8.957, 5.634, 13.715], [5.189, 3.599, 8.116], [0.682, 2.08, 9.211], [5.562, 2.706, 5.736], [7.402, 6.554, 11.583], [8.28, 10.356, 7.466], [5.903, 0.424, 12.329], [6.818, 10.139, 8.149], [4.544, 0.043, 5.346], [3.06, 3.036, 10.883], [4.802, 1.874, 16.223], [8.264, 9.999, 11.884], [9.711, 9.269, 9.856], [5.759, 1.071, 5.9], [3.595, 9.379, 7.497], [6.97, 4.94, 15.286], [5.939, 4.758, 10.402], [9.48, 6.137, 7.119], [2.725, 3.308, 12.4], [8.721, 3.647, 7.47], [3.735, 7.748, 5.488], [1.756, 9.083, 9.67], [0.486, 8.895, 5.863], [9.979, 2.337, 10.249], [9.665, 7.748, 12.086], [1.92, 6.02, 6.667], [4.563, 8.34, 8.301], [7.752, 7.727, 13.918], [1.916, 9.595, 5.418], [3.331, 4.403, 9.97], [0.292, 7.362, 5.293], [2.929, 8.666, 10.677], [5.638, 10.861, 13.917], [8.717, 0.44, 5.994], [3.476, 9.358, 5.868], [0.119, 4.393, 5.711], [10.071, 3.192, 6.705], [8.878, 2.771, 11.33], [9.642, 1.796, 5.993], [0.574, 0.648, 8.493], [2.657, 7.269, 11.391], [1.991, 0.768, 13.871], [5.344, 1.79, 14.645], [8.234, 5.179, 7.607], [0.374, 10.054, 12.148], [5.866, 0.78, 7.496], [6.726, 6.489, 22.077], [5.414, 3.293, 16.798], [4.977, 7.603, 21.786], [8.258, 6.562, 15.608], [6.724, 5.116, 23.55], [4.822, 4.754, 19.551], [1.478, 3.826, 23.178], [9.049, 8.409, 16.393], [3.228, 5.116, 23.548], [8.233, 6.382, 17.878], [8.477, 9.076, 23.173], [1.565, 1.637, 19.402], [1.479, 10.331, 21.591], [10.207, 1.128, 20.024], [7.111, 2.344, 17.931], [8.596, 0.772, 17.749], [3.225, 6.489, 22.075], [3.226, 10.366, 23.549], [10.227, 1.243, 22.073], [10.226, 5.119, 23.55], [3.227, 2.676, 23.604], [6.727, 7.925, 23.602], [3.102, 7.334, 17.883], [1.478, 5.08, 21.594], [1.492, 5.291, 15.75], [10.173, 5.919, 19.812], [4.802, 5.826, 17.832], [10.403, 0.668, 15.588], [4.488, 9.768, 14.274], [8.475, 5.081, 21.595], [8.477, 3.825, 23.177], [3.339, 4.199, 15.371], [10.227, 2.677, 23.602], [3.226, 7.925, 23.6], [4.977, 2.354, 21.787], [10.227, 7.928, 23.601], [8.808, 3.497, 18.204], [1.529, 8.52, 17.321], [6.541, 3.793, 19.259], [8.475, 10.33, 21.589], [8.276, 2.37, 15.943], [4.472, 8.672, 18.285], [3.202, 6.665, 16.026], [1.824, 8.791, 14.06], [8.476, 7.605, 21.786], [3.185, 6.306, 19.859], [6.597, 6.224, 19.966], [8.628, 10.246, 19.51], [0.725, 3.367, 15.626], [6.888, 1.224, 19.783], [10.189, 2.261, 16.963], [6.726, 1.24, 22.077], [3.251, 1.497, 16.149], [0.794, 3.325, 18.582], [10.226, 10.369, 23.543], [1.478, 9.076, 23.174], [4.976, 10.327, 21.592], [1.478, 2.357, 21.786], [10.27, 7.492, 17.793], [1.536, 4.918, 19.525], [4.978, 5.078, 21.592], [6.727, 2.675, 23.603], [6.727, 10.366, 23.548], [4.977, 9.073, 23.176], [3.329, 0.955, 19.947], [8.476, 2.356, 21.786], [3.226, 1.24, 22.078], [4.952, 5.315, 15.771], [1.476, 7.605, 21.785], [8.297, 5.053, 19.389], [10.226, 6.491, 22.078], [4.978, 3.824, 23.175], [1.375, 5.677, 13.931], [1.458, 6.008, 17.877], [7.538, 1.934, 11.008], [5.617, 0.908, 17.295], [9.8, 8.724, 19.214], [2.367, 2.708, 14.272], [6.922, 10.163, 14.657], [5.753, 8.169, 14.372], [10.115, 6.026, 16.175], [3.172, 3.654, 19.566], [1.822, 10.273, 15.89], [6.959, 9.181, 19.244], [2.784, 6.978, 13.355], [6.368, 7.524, 18.259], [8.575, 10.362, 15.756], [5.13, 10.443, 19.3], [1.146, 0.901, 17.7], [8.32, 3.638, 14.303], [6.287, 7.265, 16.182], [2.98, 9.836, 11.827]]}, "run_times": ["melt and quench of 2 cells with the learned potential PET-MAD, 64 runs (164 atoms): 2,206 to 5,253 s each on 4 vCPUs (AMD EPYC, Intel Xeon).", "r²SCAN relaxation, 128 runs (164 atoms): 121 to 874 s each on 16 vCPUs (AMD EPYC, Intel Xeon).", "HSE06 single point, 4 runs (164 atoms): 380 to 559 s each on 16 vCPUs (AMD EPYC)."]}